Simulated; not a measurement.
{"formula": "K2Y2USe6", "space_group": "C2/m", "property": "magnetic ordering temperature, exchange couplings and magnons", "method": {"name": "r²SCAN linear response, with a classical Monte Carlo", "program": "The DFT code and UppASD 6.0.2", "known_error": "Our tests had too few crystals with such spins to give its error."}, "notes": ["These values belong to the calculated collinear order, which may well not be the real one, and another order would have others.", "The spins are turned slightly, with all the electrons free to relax, and the energy is mapped on E = −Σ J e·e over pairs of unit vectors, so a positive J favours parallel spins.", "The response is on a k-mesh of 60 points, with 232 empty bands and a smearing of 0.05 eV.", "The Curie–Weiss temperature is much rougher than an ordering temperature, and can have the wrong sign where couplings compete.", "With the same couplings, quantum spins S would have mean-field and Curie–Weiss temperatures (S + 1)/S times as large as these classical ones.", "The remaining notes are on the crystal's structure and ground state.", "A partly filled 5f shell has several states in r²SCAN, and a calculation can end in one that is up to 0.1 eV per atom above the lowest, with another gap and another ranking of the magnetic orders.", "The ground state's moments on uranium are the spins alone, without the orbital moments that spin–orbit coupling brings. The real moments on uranium, and their order, may be quite different, or they may vanish.", "r²SCAN puts the filled 5f levels of uranium too high and the empty ones too low, so the real gap may be much wider than r²SCAN's.", "With spin–orbit coupling a gap in r²SCAN+rVV10 is usually too narrow, so it needn't be nearer the real one than the gap without.", "r²SCAN+rVV10 can choose the wrong magnetic order, or give one to a crystal that really has none."], "caution": "Some of these results are doubtful; see the notes after them.", "values": {"neel_temperature_K": null}, "structure": {"cell": {"a": 7.182, "b": 12.469, "c": 8.032, "beta": 107.54}, "sites": [["K", "4g", 0, 0.1678, 0], ["Y", "4h", 0, 0.3332, 0.5], ["U", "2c", 0, 0, 0.5], ["Se", "4i", 0.2618, 0, 0.296], ["Se", "8j", 0.2338, 0.1658, 0.7046]], "relaxed_in": "r²SCAN+rVV10", "starting_structure": "a calculated one from the Alexandria database"}, "ground_state": {"method": "r²SCAN+rVV10", "program": "dft", "energy_above_hull_meV_per_atom": 11, "magnetic_order": "antiferromagnetic"}, "notes_on_the_results": {"notes": ["Because of the f moments of U, none of the figures below is given as a value.", "In this calculation it is an insulator. Its spins are U 2.00 μB, with what they induce around them. Spin–orbit coupling is left out, and the functional describes the f moments of U badly, so what follows may be far from the truth.", "The chief couplings in meV, each with the first atom's number of such neighbours and how their spins lie: U–U −0.20 (2 at 7.19 Å, opposed), +0.13 (4 at 7.19 Å, half opposed), +0.01 (2 at 8.03 Å, parallel).", "All of one atom's couplings add up to: U +0.51 meV. In such a sum each counts as positive where it favours this order. The model fades them out between 7 and 14 Å, and each sum is of the faded ones, though the chief couplings are given whole. Pairs that the crystal's symmetry relates have different couplings in this order, which no Heisenberg model on a rigid lattice would give. One cause may be that the order strains the cell, so that the pairs' lengths differ from those listed by up to 0.02 Å. The couplings are therefore averaged, and then add up to: U −0.20 meV. In the model, parallel spins lie 0.16 meV per spin below this order, with the structure held.", "Cooled in UppASD, the model ends in another collinear order, 0.30 meV per spin below this order. In that state the U–U pairs at 7.19 Å that are opposed in this order have a mean cosine of 0.00, and the U–U pairs at 7.19 Å that are parallel in this order have a mean cosine of −1.00. That is for the averaged couplings. With those that were calculated, a small turn lowers this order's energy.", "In a classical Monte Carlo (UppASD) the cooled state orders at 0.97 K, against 1.5 K in mean field. That state isn't the collinear order that was calculated. Couplings from small turns may not hold so far from the calculated order, so they suggest only that turning some spins would lower it. The Curie–Weiss temperature is +0.43 K for these classical spins.", "In our tests this response put near neighbours' couplings up to about 4 meV too far in favour of the order that it started from. With couplings as weak as these, that can decide whether the order is stable, and raise its temperature and its magnons' energies and speeds.", "The remaining notes are on the crystal's structure and ground state.", "In its magnetic order, a distortion strains the crystal by up to 0.3%, which is averaged out in the structure that is given.", "The ground state's band edges weren't searched for again with spin–orbit coupling, so its gap with that may be too wide."]}, "run_times": {"this_property": ["r²SCAN single point (22 atoms, 24 k-points, spin-polarised, light settings): 72 s on 16 vCPUs (Intel Xeon).", "r²SCAN single point with exchange couplings (22 atoms, 60 k-points, spin-polarised): 31 min on 32 vCPUs (Intel Xeon).", "UppASD, classical Heisenberg Monte Carlo temperature scan with the model's ground state (2 spins and 30 couplings per cell, supercells of some thousands of spins): 23 s on 16 vCPUs (AMD EPYC).", "Together these used 17 vCPU-hours."]}}